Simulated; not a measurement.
{"formula": "CsCrCl3", "space_group": "C2/c", "property": "lattice thermal conductivity", "of": {"temperature_K": 600}, "method": {"name": "the phonons' Boltzmann equation with three-phonon, four-phonon and isotope scattering but none by spins, and wave-like tunnelling between branches, on forces from r²SCAN+U+rVV10", "program": "The DFT code, phono3py 4.13 and FourPhonon 1.3, with our own scripts for the force constants", "known_error": "In our tests near 300 K, some in PBEsol, crystals that were too anharmonic for this method or had imaginary modes came out at 0.3 to 4 times the measured value."}, "notes": ["The crystal is taken as perfectly ordered, and any mixing of its elements on one kind of site, as in a solid solution, would usually lower the conductivity, and greatly if their masses differ widely.", "The forces are those of the antiferromagnetic state that was calculated, at 0 K. Heat that the spins carry is left out, and so is their scattering of phonons. That scattering would lower the lattice's part, above all where the spins are disordered. In our test at 300 K, MnF₂, MnO and MnTe, and NiO and Fe₂O₃ with a U, came out at 0.7 to 1.4 times their measured conductivities, but Cr₂O₃ at 3.4 times.", "An element's sites are numbered in the order in which the structure lists them.", "Wavevectors q are in the reciprocal axes of the conventional cell. After ≡ comes the shortest equivalent one.", "The remaining notes are on the crystal's structure and ground state.", "In our tests on five chlorides and bromides, the gap in r²SCAN with a U was up to 1.5 eV too narrow.", "r²SCAN+U+rVV10 can choose the wrong magnetic order, or give one to a crystal that really has none.", "With a U, an order of the d orbitals can distort a crystal far more than it really does."], "caution": "Some of these results are doubtful; see the notes after them.", "values": {"conductivity_W_per_m_K": null}, "structure": {"cell": {"a": 7.249, "b": 12.278, "c": 6.157, "beta": 92.73}, "sites": [["Cs", "4e", 0, 0.3366, 0.25], ["Cr", "4a", 0, 0, 0], ["Cl", "4e", 0, 0.8464, 0.25], ["Cl", "8f", 0.2431, 0.0841, 0.218]], "relaxed_in": "r²SCAN+U+rVV10 (U = 1 eV on Cr)", "starting_structure": "a calculated one from the Materials Project"}, "ground_state": {"method": "r²SCAN+U+rVV10", "program": "dft", "energy_above_hull_meV_per_atom": 0, "magnetic_order": "antiferromagnetic"}, "notes_on_the_results": {"notes": ["The conductivity isn't settled, since in displacements as large as thermal motion's at 600 K the cubic forces are 36.4% of the harmonic ones, and we trust force constants of the lattice at rest only up to 30%. The fitted force constants give no imaginary phonon.", "Its phonons' widths are on average 13.7% of their frequencies, where we trust this perturbation theory only up to 8%. Without four-phonon scattering, whose calculated rates are unsure once they are so high, the mean width would be 9.1%. The solution itself came to 0.47 W/(m K), as a mean over directions. That and the figures below may be far off, and count as no values. In our tests, crystals that were too anharmonic mostly came out at 0.4 to 0.9 times their measured conductivities, but CuI at 4 times. The force constants were fitted to the forces in 70 randomly displaced supercells, with Born charges found by perturbation theory with PBEsol+U, on the crystal as relaxed in that, with a U of 2.8 eV on Cr.", "By direction, the solution came to 0.38 W/(m K) along a, 0.36 along b and 0.66 along c.", "The heat capacity is 1.49 MJ/(m³ K). In displacements as large as classical thermal motion's, the cubic forces are 36% of the harmonic ones. The strongest bonds set that figure, which says little of a loosely held atom. Over all the modes, most of which carry little heat, the phonons' widths are on average 13.7% of their frequencies, and would be 9.1% without four-phonon scattering. Four-phonon collisions make 27% of the scattering of those that carry the heat.", "Half of the heat is carried by phonons below 34 cm⁻¹, and nine tenths below 118, in a spectrum that reaches 327 and whose widest gap runs from 213 to 234. Half is carried by free paths of over 3.0 nm, in modes that hold 1.8% of the heat capacity. Half is carried by phonons that are faster than 1.8 km/s, and half by those that live longer than 1.6 ps. These medians follow whichever modes still carry the heat, so more scattering can raise them.", "By frequency, in steps of 50 cm⁻¹ from zero, the shares of the heat are 63, 21, 9, 1, 1 and 3%, with 2% above 300. By branch, counted from the lowest at each wavevector, the first 6 carry 19, 21, 19, 4, 6 and 2%, and the other 24 together 28%.", "These are the 8 modes with the largest shares of the heat on this mesh of 990 wavevectors, each with its number of equivalent wavevectors, its frequency, speed and lifetime, and their joint share: branch 3 at q = (1/9, 0, 0), ×2, 16 cm⁻¹, 3.1 km/s, 14 ps, 2.6%; branch 3 at q = (0, 1/5, 0), ×2, 18 cm⁻¹, 3.2 km/s, 11 ps, 2.5%; branch 3 at q = (0, 1/5, 1/11), ×4, 20 cm⁻¹, 2.7 km/s, 6.5 ps, 1.6%; branch 2 at q = (1/9, 0, 0), ×2, 9 cm⁻¹, 1.8 km/s, 20 ps, 1.3%; branch 2 at q = (0, 1/5, 0), ×2, 10 cm⁻¹, 1.8 km/s, 17 ps, 1.2%; branch 3 at q = (1/9, 1/5, 0), ×4, 24 cm⁻¹, 3.1 km/s, 3.7 ps, 1.2%; branch 3 at q = (0, 0, 1/11), ×2, 17 cm⁻¹, 3.2 km/s, 6.2 ps, 1.2%; branch 2 at q = (1/9, 1/5, 0), ×4, 13 cm⁻¹, 1.8 km/s, 11 ps, 1.2%. The modes nearest Γ also stand for the longer waves that the mesh misses, so their shares, and those of the lowest frequencies, depend on the mesh. The four-phonon rates are sampled at random, so the lifetime and share of a mode that is scattered mostly that way can be far off.", "It would be 29% higher without four-phonon scattering, the same with one isotope of each element, and 1% lower by relaxation times, which treat every collision as resisting the flow. Tunnelling between modes gives 37% of it, or 0.17 W/(m K), which is left out of the shares of the heat above. Our own correction for the longest sound waves, which phono3py's mesh samples poorly, gives 6% of the conductivity. In grains of 100 nm, whose walls scatter every phonon, it is 0.44 W/(m K), or 94% as much. That includes 0.17 W/(m K) of tunnelling, which was calculated again with the walls' scattering added to the modes' widths. Of the heat in those grains, tunnelling aside, half is carried below 37 cm⁻¹ and nine tenths below 127, and the lowest three branches carry 56%. With tunnelling, the conductivity within such a grain is 0.35 W/(m K) along a, 0.34 along b and 0.64 along c. Tunnelling isn't calculated again for the mean values without four-phonon scattering and with one isotope of each element, but is held at 0.17 W/(m K).", "By the fitted force constants, the lowest optical mode at Γ is 41 cm⁻¹, moving the atoms mostly along c, with 98% of its kinetic energy on Cs; and the lowest mode of the waves that double the cell, at the zone-boundary point q = (1, 0, 0) ≡ (0, 1, 0), is 22 cm⁻¹, moving the atoms mostly along c, with 48% of its kinetic energy on Cl (32% on Cl2 and 17% on Cl1), 28% on Cs and 24% on Cr. Under 40 cm⁻¹ the fit can be off by tens of cm⁻¹, and can hide a weak instability. A mode can be low because its atoms are heavy, so these shares needn't show which atom is held most loosely.", "At 600 K its phonons are strongly damped. Heat then also shifts their frequencies, which is left out, and can change the value by a third or more.", "A separate calculation of its harmonic spectrum, by frozen waves, found no imaginary mode at its own wavevectors.", "The remaining notes are on the crystal's structure and ground state.", "The crystal's relaxation began in space group C2/m with 10 atoms in the primitive cell, and didn't keep that symmetry."]}, "run_times": {"this_property": ["Drawing of randomly displaced supercells: 2 s on 4 vCPUs (AMD EPYC).", "r²SCAN+U+rVV10 single point, 74 runs (spin-polarised): from 36 s (60 atoms, 6 k-points) to 2.6 min (100 atoms, 2×2×2 k-mesh) on 16 vCPUs (AMD EPYC), summing to 91 min.", "PBEsol+U single point, 4 runs (20 atoms, spin-polarised): from 10 s (12 k-points, light settings) to 16 s (16 k-points) on 4 vCPUs (AMD EPYC), summing to 51 s.", "PBEsol+U search for the lowest filling of the orbitals, 2 runs (20 atoms, spin-polarised, light settings): 7 s (6 k-points) and 7 s (4 k-points) on 4 vCPUs (AMD EPYC).", "PBEsol+U relaxation, 2 runs (20 atoms, spin-polarised): 20 s (16 k-points, 8 steps) and 23 s (72 k-points, 2 steps) on 16 vCPUs (AMD EPYC).", "PBEsol+U single point with band energies, 3 runs (20 atoms, 72 k-points, spin-polarised): from 20 s (bands at 15 k-points) to 40 s (bands at 73 k-points) on 16 vCPUs (AMD EPYC), summing to 88 s.", "PBEsol+U DFPT permittivity and Born charges with their ground state (20 atoms, 32 k-points, further k-points of its own for the field's response, spin-polarised): 58 s on 16 vCPUs (AMD EPYC).", "phono3py and FourPhonon, phonon Boltzmann transport with three-phonon scattering and randomly sampled four-phonon processes, after a fit of force constants to given forces (10 atoms, 990 three-phonon q-points): 5.1 min on 16 vCPUs (Intel Xeon).", "Together these used 27 vCPU-hours."]}}